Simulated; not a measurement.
{"formula": "Rb2H2Te", "space_group": "C2/c", "property": "relaxed structure and formation energy", "method": {"name": "r²SCAN+rVV10", "program": "dft"}, "notes": ["A learned potential took the relaxation's first steps, and DFT finished it. No distortion of lower symmetry was looked for, except any that an order of spins or orbitals brings, so the crystal may be unstable against one.", "The values with spin–orbit coupling rest on a further run, with no atom moved. All the others leave it out.", "The hull is built from a list of measured and predicted phases of these elements, in the same method. Most of those were relaxed by a learned potential and then loosely by DFT, which in a few left the potential's cell as it was.", "The formation energy leaves out zero-point energy, which matters with so much hydrogen.", "The formation energy is relative to bcc Rb, H₂ molecules and trigonal Te.", "Our list of phases has no other structure of this formula, so none was compared.", "The gap in r²SCAN+rVV10 is typically 20 to 30% too narrow, by our tests.", "With spin–orbit coupling a gap in r²SCAN+rVV10 is usually too narrow, so it needn't be nearer the real one than the gap without."], "values": {"formation_energy_eV_per_atom": -0.736, "energy_above_hull_meV_per_atom": 0, "cohesive_energy_eV_per_atom": 2.5, "band_gap_eV": 3.54, "gap_is_direct": false, "least_direct_gap_eV": 3.66, "density_g_per_cm3": 3.31, "volume_Å3_per_atom": 30.17, "magnetic_order": "none", "formation_energy_with_spin_orbit_eV_per_atom": -0.733, "band_gap_with_spin_orbit_eV": 3.41, "least_direct_gap_with_spin_orbit_eV": 3.5, "dimensions_of_bonding": 3, "is_polar": false, "nearest_neighbours_Å": {"H–H": 0.75, "Rb–H": 3.44, "Rb–Te": 3.64}, "neighbours": {"Rb": "4 H at 3.44 to 3.50 Å and 4 Te at 3.64 to 3.68 Å [RbH₄Te₄ cube]", "H": "1 H at 0.75 Å and 4 Rb at 3.44 to 3.50 Å", "Te": "8 Rb at 3.64 to 3.68 Å"}, "lowest_mixture_of_other_formulas": [{"formula": "Rb2Te", "space_group": "Pnma", "share_of_atoms": 0.6, "formation_energy_eV_per_atom": -1.198, "structure_is_from": "the Materials Project"}, {"formula": "H2", "space_group": "I4/mmm", "share_of_atoms": 0.4, "formation_energy_eV_per_atom": -0.004, "structure_is_from": "the Materials Project"}], "energy_above_that_mixture_meV_per_atom": -15}, "structure": {"cell": {"a": 10.52, "b": 5.945, "c": 10.32, "beta": 110.76}, "sites": [["Rb", "8f", 0.1274, 0.2319, 0.1278], ["H", "8f", 0.2236, 0.294, 0.4835], ["Te", "4e", 0, 0.7278, 0.25]], "relaxed_in": "r²SCAN+rVV10", "before_relaxation": {"source": "a calculated one from the Alexandria database", "space_group": "C2/c", "cell": {"a": 10.607, "b": 6, "c": 10.471, "beta": 110.91}, "sites": [["Rb", "8f", 0.1264, 0.2354, 0.1267], ["H", "8f", 0.2247, 0.2945, 0.4817], ["Te", "4e", 0, 0.7299, 0.25]]}}, "notes_on_the_results": {"notes": ["The relaxed crystal is itself among the listed phases, one from Alexandria.", "No moments survive from a start with parallel spins.", "The band gap is indirect, from a point near k = (0.78, 0.25, −0.22) to a point near k = (0.17, 0.19, 0.18). The least direct gap lies at a point near k = (0.26, 0.19, 0.1). Here k is in the reciprocal axes of the conventional cell."], "on_the_method": {"known_error": "On compounds with a large volume per atom in our tests, it missed measured formation enthalpies by 0.06 eV per atom and volumes by 1.7% on average. Its competing phases and elements may have used any of our builds. Put on one zero, their energies agreed within 0.13 meV per atom in nine of ten, but about one magnetic run in fifty ended in another state."}}, "run_times": {"relaxation_and_ground_state": ["The learned potential PET-MAD, first guess at the structure, which DFT may not use (10 atoms): 9 s on 4 vCPUs (Intel Xeon).", "r²SCAN+rVV10 single point, 2 runs (10 atoms): 8 s (32 k-points, spin-polarised) and 8 s (24 k-points) on 4 vCPUs.", "r²SCAN+rVV10 relaxation, 2 runs (10 atoms): 5 s (32 k-points, 6 steps) and 8 s (147 k-points, 2 steps) on 16 vCPUs.", "r²SCAN+rVV10 single point with band energies, 2 runs (10 atoms, 32 k-points): 5 s (bands at 79 k-points) and 5 s (bands at 44 k-points) on 16 vCPUs (AMD EPYC).", "r²SCAN+rVV10 single point with band energies, 2 runs (10 atoms, 32 k-points, bands at 15 k-points): 5 to 11 s each on 4 vCPUs.", "r²SCAN+rVV10+SOC single point with band energies, 2 runs (10 atoms, 24 k-points): 5 s (bands at 14 k-points) and 6 s (with a search for the band edges over many further k-points) on 16 vCPUs (AMD EPYC).", "Together these used 12 vCPU-minutes."]}}